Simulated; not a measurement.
{"series": "A molecule breaks one of a surface atom's bonds (the etchant: Br₂; the proton's relay: none; the surface: Si(100)-(2×1), with one Cl on each dimer atom; the site: 1; the atom's end groups at first: Cl; the kind of bond: one to the solid; the earlier steps' gas: Cl₂)", "what_changes": "the number of earlier steps on that atom", "about": "These values are gathered from the members' own records, and the series may have further members that aren't given here. A pair of members is compared in the methods that have both. The methods disagree on it if two put it in opposite orders, each by more than any stated margin, and it's otherwise too close to tell if one is within that margin. Signs are counted likewise. A percentage is null where the mean size is within the margin. Agreement between methods doesn't show that they're right.", "quantities": [{"quantity": "the adsorption energy, in eV", "methods_and_checks": [{"for": ["0, (*Si)₂(*SiCl)SiCl, bond to *SiCl (a dimer bond)"], "about": "Plane-wave PAW DFT on slabs in VASP 6.6.1, with no zero-point terms. A learned potential proposed the structures, r²SCAN+rVV10 converged them, and any other method is a single point on those. Where 17 saddles from the same search were set against experiments, mostly for small molecules on silicon and metals, r²SCAN+rVV10's energy from the gas was off by 0.38 eV on average (70% of their mean size), and too low in 16. Against seven measured activation energies of eliminations from silanes, halodisilanes and germanes in the gas, r²SCAN+rVV10 with zero-point terms was off by 0.18 eV on average (8%), and missed our mark on the changes between like reactions (0.28 eV off, or about 100% of their mean size). On those molecules ωB97M-V (7%) and CCSD(T) (5%) met our marks. The highest step of one atom's removal didn't predict the measured activation energies of eight whole etches of Si and SiO₂, and missed our mark. Three of those, all by halogens or their atoms, had a stage for which no path to a stable product was found, and the other five were off by 0.8 eV on average (about 80%). These checks, and any counts of repeated searches, are from calculations in our DFT code, another code. The quickest 26 of 28 steps that were searched afresh in both codes had the same sort of outcome, though in one a search found only a part of the path. Their r²SCAN+rVV10 barriers and other energies differed by a mean 0.018 eV (under 2%), and by at most 0.05 eV but for two reaction energies (0.13 and 0.28 eV), whose searches probably found different products. The other 2 weren't compared. RPBE has no dispersion term, so can put a state that dispersion binds, as it does a large adsorbed molecule, far too high. The methods' agreement is therefore also counted without it. A value “on a cluster” is a hybrid's on the slab, corrected to the named method on a cluster that is cut from it, and so isn't independent of that hybrid's."}, {"for": ["1, (*Si)₂SiCl₂, bond to *Si (a back bond)"], "about": "Plane-wave PAW DFT on slabs in VASP 6.6.1, with no zero-point terms. A learned potential proposed the structures, r²SCAN+rVV10 converged them, and any other method is a single point on those. Where 17 saddles from the same search were set against experiments, mostly for small molecules on silicon and metals, r²SCAN+rVV10's energy from the gas was off by 0.38 eV on average (70% of their mean size), and too low in 16. Against seven measured activation energies of eliminations from silanes, halodisilanes and germanes in the gas, r²SCAN+rVV10 with zero-point terms was off by 0.18 eV on average (8%), and missed our mark on the changes between like reactions (0.28 eV off, or about 100% of their mean size). On those molecules ωB97M-V (7%) and CCSD(T) (5%) met our marks. The highest step of one atom's removal didn't predict the measured activation energies of eight whole etches of Si and SiO₂, and missed our mark. Three of those, all by halogens or their atoms, had a stage for which no path to a stable product was found, and the other five were off by 0.8 eV on average (about 80%). These checks, and any counts of repeated searches, are from calculations in our DFT code, another code. The quickest 26 of 28 steps that were searched afresh in both codes had the same sort of outcome, though in one a search found only a part of the path. Their r²SCAN+rVV10 barriers and other energies differed by a mean 0.018 eV (under 2%), and by at most 0.05 eV but for two reaction energies (0.13 and 0.28 eV), whose searches probably found different products. The other 2 weren't compared. RPBE has no dispersion term, so can put a state that dispersion binds, as it does a large adsorbed molecule, far too high. The methods' agreement is therefore also counted without it."}], "members": [{"member": "0, (*Si)₂(*SiCl)SiCl, bond to *SiCl (a dimer bond)", "note": "Its own record lists a doubt. In its product one of the etchant's halogens bridges two atoms.", "r²SCAN+rVV10": -0.21, "HSE06-D3(BJ)": -0.26, "rev-vdW-DF2": -0.21, "RPBE": 0.13, "ωB97M-V on a cluster": -0.23}, {"member": "1, (*Si)₂SiCl₂, bond to *Si (a back bond)", "note": "Its own record lists a doubt. A search for the etchant's first reaction there has a record of its own. Its layer is crowded, and the value includes that strain or its relief.", "r²SCAN+rVV10": -0.26, "HSE06-D3(BJ)": -0.28, "rev-vdW-DF2": -0.25, "RPBE": 0.18}], "agreement": {"margin": 0.03, "all methods but RPBE and ωB97M-V on a cluster": {"on_each_member's_sign": {"agree": 2, "disagree": 0}, "on_each_pair's_order": {"agree": 0, "disagree": 0, "too_close_to_tell": 1}}, "all methods": {"on_each_member's_sign": {"agree": 0, "disagree": 2}, "on_each_pair's_order": {"agree": 0, "disagree": 1}}, "HSE06-D3(BJ) against r²SCAN+rVV10": {"on_each_member's_sign": {"agree": 2, "disagree": 0}, "on_each_pair's_order": {"agree": 0, "disagree": 0, "too_close_to_tell": 1}, "mean_difference": -0.035, "mean_absolute_difference_as_percent_of_the_mean_size": 14.9, "mean_absolute_difference_in_changes_between_members_as_percent_of_their_mean_size": 60.0}, "rev-vdW-DF2 against r²SCAN+rVV10": {"on_each_member's_sign": {"agree": 2, "disagree": 0}, "on_each_pair's_order": {"agree": 1, "disagree": 0}, "mean_difference": 0.005, "mean_absolute_difference_as_percent_of_the_mean_size": 2.1, "mean_absolute_difference_in_changes_between_members_as_percent_of_their_mean_size": 20.0}, "RPBE against r²SCAN+rVV10": {"on_each_member's_sign": {"agree": 0, "disagree": 2}, "on_each_pair's_order": {"agree": 0, "disagree": 1}, "mean_difference": 0.39, "mean_absolute_difference_as_percent_of_the_mean_size": 166.0, "mean_absolute_difference_in_changes_between_members_as_percent_of_their_mean_size": 200.0}}}, {"quantity": "the reaction energy, in eV", "methods_and_checks": [{"for": ["0, (*Si)₂(*SiCl)SiCl, bond to *SiCl (a dimer bond)"], "about": "Plane-wave PAW DFT on slabs in VASP 6.6.1, with no zero-point terms. A learned potential proposed the structures, r²SCAN+rVV10 converged them, and any other method is a single point on those. Where 17 saddles from the same search were set against experiments, mostly for small molecules on silicon and metals, r²SCAN+rVV10's energy from the gas was off by 0.38 eV on average (70% of their mean size), and too low in 16. Against seven measured activation energies of eliminations from silanes, halodisilanes and germanes in the gas, r²SCAN+rVV10 with zero-point terms was off by 0.18 eV on average (8%), and missed our mark on the changes between like reactions (0.28 eV off, or about 100% of their mean size). On those molecules ωB97M-V (7%) and CCSD(T) (5%) met our marks. The highest step of one atom's removal didn't predict the measured activation energies of eight whole etches of Si and SiO₂, and missed our mark. Three of those, all by halogens or their atoms, had a stage for which no path to a stable product was found, and the other five were off by 0.8 eV on average (about 80%). These checks, and any counts of repeated searches, are from calculations in our DFT code, another code. The quickest 26 of 28 steps that were searched afresh in both codes had the same sort of outcome, though in one a search found only a part of the path. Their r²SCAN+rVV10 barriers and other energies differed by a mean 0.018 eV (under 2%), and by at most 0.05 eV but for two reaction energies (0.13 and 0.28 eV), whose searches probably found different products. The other 2 weren't compared. RPBE has no dispersion term, so can put a state that dispersion binds, as it does a large adsorbed molecule, far too high. The methods' agreement is therefore also counted without it. A value “on a cluster” is a hybrid's on the slab, corrected to the named method on a cluster that is cut from it, and so isn't independent of that hybrid's."}, {"for": ["1, (*Si)₂SiCl₂, bond to *Si (a back bond)"], "about": "Plane-wave PAW DFT on slabs in VASP 6.6.1, with no zero-point terms. A learned potential proposed the structures, r²SCAN+rVV10 converged them, and any other method is a single point on those. Where 17 saddles from the same search were set against experiments, mostly for small molecules on silicon and metals, r²SCAN+rVV10's energy from the gas was off by 0.38 eV on average (70% of their mean size), and too low in 16. Against seven measured activation energies of eliminations from silanes, halodisilanes and germanes in the gas, r²SCAN+rVV10 with zero-point terms was off by 0.18 eV on average (8%), and missed our mark on the changes between like reactions (0.28 eV off, or about 100% of their mean size). On those molecules ωB97M-V (7%) and CCSD(T) (5%) met our marks. The highest step of one atom's removal didn't predict the measured activation energies of eight whole etches of Si and SiO₂, and missed our mark. Three of those, all by halogens or their atoms, had a stage for which no path to a stable product was found, and the other five were off by 0.8 eV on average (about 80%). These checks, and any counts of repeated searches, are from calculations in our DFT code, another code. The quickest 26 of 28 steps that were searched afresh in both codes had the same sort of outcome, though in one a search found only a part of the path. Their r²SCAN+rVV10 barriers and other energies differed by a mean 0.018 eV (under 2%), and by at most 0.05 eV but for two reaction energies (0.13 and 0.28 eV), whose searches probably found different products. The other 2 weren't compared. RPBE has no dispersion term, so can put a state that dispersion binds, as it does a large adsorbed molecule, far too high. The methods' agreement is therefore also counted without it."}], "members": [{"member": "0, (*Si)₂(*SiCl)SiCl, bond to *SiCl (a dimer bond)", "note": "Its own record lists a doubt. In its product one of the etchant's halogens bridges two atoms.", "r²SCAN+rVV10": -0.62, "HSE06-D3(BJ)": -0.65, "rev-vdW-DF2": -0.62, "RPBE": 1.04, "ωB97M-V on a cluster": -0.67}, {"member": "1, (*Si)₂SiCl₂, bond to *Si (a back bond)", "note": "Its own record lists a doubt. A search for the etchant's first reaction there has a record of its own. Its layer is crowded, and the value includes that strain or its relief.", "r²SCAN+rVV10": -1.65, "HSE06-D3(BJ)": -1.69, "rev-vdW-DF2": -1.53, "RPBE": -0.31}], "agreement": {"margin": 0.03, "all methods but RPBE and ωB97M-V on a cluster": {"on_each_member's_sign": {"agree": 2, "disagree": 0}, "on_each_pair's_order": {"agree": 1, "disagree": 0}}, "all methods": {"on_each_member's_sign": {"agree": 1, "disagree": 1}, "on_each_pair's_order": {"agree": 1, "disagree": 0}}, "HSE06-D3(BJ) against r²SCAN+rVV10": {"on_each_member's_sign": {"agree": 2, "disagree": 0}, "on_each_pair's_order": {"agree": 1, "disagree": 0}, "mean_difference": -0.035, "mean_absolute_difference_as_percent_of_the_mean_size": 3.1, "mean_absolute_difference_in_changes_between_members_as_percent_of_their_mean_size": 1.0}, "rev-vdW-DF2 against r²SCAN+rVV10": {"on_each_member's_sign": {"agree": 2, "disagree": 0}, "on_each_pair's_order": {"agree": 1, "disagree": 0}, "mean_difference": 0.06, "mean_absolute_difference_as_percent_of_the_mean_size": 5.3, "mean_absolute_difference_in_changes_between_members_as_percent_of_their_mean_size": 11.7}, "RPBE against r²SCAN+rVV10": {"on_each_member's_sign": {"agree": 1, "disagree": 1}, "on_each_pair's_order": {"agree": 1, "disagree": 0}, "mean_difference": 1.5, "mean_absolute_difference_as_percent_of_the_mean_size": 132.2, "mean_absolute_difference_in_changes_between_members_as_percent_of_their_mean_size": 31.1}}}]}